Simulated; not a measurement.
{"formula": "C10H4Cl4N2O2", "space_group": "C2/c", "property": "Bader charges", "method": {"name": "r²SCAN+rVV10, with Bader's analysis of the density", "program": "our DFT code", "known_error": "In our tests on over 100 crystals, our DFT code's and VASP's mean charges of an element differed by 0.01 e in the median, and by about 0.3 e at most, in perchlorates, where our DFT code's match a calculation with all the electrons."}, "notes": ["Sites are numbered by element in the order of the structure's list, and are given only where an element's atoms differ by 0.05 e or more.", "A Bader charge is not an oxidation state: in a salt it's usually smaller, and in an alloy it also counts how the atoms share the space.", "Our own script averages the atoms' charges, and gives any maximum of the density on a bond between two like atoms of a non-metal or metalloid to those atoms.", "The remaining notes are on the crystal's structure and ground state.", "In a crystal of molecules, the gap in r²SCAN+rVV10 was typically 35 to 45% narrower than by G₀W₀ in our tests."], "structure": {"cell": {"a": 17.61, "b": 4.193, "c": 17.378, "beta": 116.38}, "sites": [["C", "8f", 0.0204, 0.1521, 0.4356], ["C", "8f", 0.0562, 0.1872, 0.0614], ["C", "8f", 0.0777, 0.0431, 0.0005], ["C", "8f", 0.1826, 0.3224, 0.0838], ["C", "8f", 0.2358, 0.0122, 0.8714], ["H", "8f", 0.2037, 0.0078, 0.9123], ["H", "8f", 0.2435, 0.2258, 0.3511], ["O", "8f", 0.1236, 0.3666, 0.1141], ["N", "8f", 0.159, 0.1348, 0.0179], ["Cl", "8f", 0.0429, 0.3282, 0.3596], ["Cl", "8f", 0.1683, 0.2233, 0.7741]], "relaxed_in": "r²SCAN+rVV10", "starting_structure": "a measured one from the Crystallography Open Database"}, "values": {"mean_charges_e": {"C": 0.5, "H": 0.14, "O": -1.14, "N": -1.24, "Cl": -0.21}, "charges_of_unlike_sites_e": {"C1": 0.17, "C2": 0.51, "C3": 0.5, "C4": 1.2, "C5": 0.12, "Cl1": -0.16, "Cl2": -0.26}, "mean_basin_volumes_Å3": {"C": 8.1, "H": 5.3, "O": 13.8, "N": 16.3, "Cl": 30.6}}, "ground_state": {"method": "r²SCAN+rVV10", "program": "our DFT code", "energy_above_hull_meV_per_atom": 247, "magnetic_order": "none"}, "run_times": {"this_property": ["Our DFT code, r²SCAN+rVV10 single point with Bader charges (44 atoms, 80 k-points): 31 s on 16 vCPUs (AMD EPYC)."]}}